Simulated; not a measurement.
{"subject": "A step of wet etching: the Si–N bond of SiF₃–NHSiF₃, attacked in water by HF, with 3 further water molecules", "context": "The cluster is a free molecule that stands for one site of silicon nitride, with no lattice to hold it. The etchant is met in dilute HF. Clusters and etchants are crossed systematically, so this needn't be a workable etch, and one step's rate isn't a film's etch rate.", "cluster_smiles": "F[Si](F)(F)[NH:2][Si:1](F)(F)F", "etchant_smiles": "[FH:3]", "numbered_atoms": "1 is the centre, 2 leaves it, and 3 or an atom like it attacks. Protons on N, O, S and halogens are free to move, so the names are of the starting forms.", "total_charge": 0, "method": {"search": "A learned potential (OrbMol-v2), with a correction for the solvent that we fitted to DFT, searched at random for the complexes, intermediates and saddles, with protons passing directly or by way of the other molecules. It kept only paths on which the named etchant breaks the named bond, though a water may bind the centre too, and which leave the cluster's other bonds whole. So an attack by another of the molecules, on another bond or on a capping group may be faster. Most of that search ran on a quicker network that we taught to copy the potential, which then refined the lowest. All structures are closed shells, so no path by way of radicals, or of the solid's own electrons and holes, was searched.", "structures_and_vibrations": "B3LYP-D4 in PySCF, in a C-PCM continuum of water with SMD's radii (but at least 2 Å for metals), then converged the lowest candidates, followed each saddle downhill to both its ends by relaxations in short steps, and gave the vibrations, by differences of its forces. Its basis is def2-SVP on H to F, and def2-TZVP on heavier atoms without the main groups' f functions, with diffuse functions on N, chalcogens and halogens. Every structure, vibration and energy here is from DFT or beyond. ", "energies": "Final energies are single points by PySCF, in the def2-TZVPD basis with density fitting, in SMD's continuum of water at 25 °C, with SMD18's radii for Br and I and at least 2 Å for each metal. Elements past Kr have def2's scalar-relativistic core potentials, and there is no other relativity, no spin–orbit coupling and no counterpoise correction. The second continuum is C-PCM, with 1.2 times the van der Waals radii (1.32 Å for H, and at least 2.4 Å for metals) and no surface tensions. The values in a vacuum are on the same structures. There most ions with two or more negative charges don't bind their last electrons, which only the basis holds in. CCSD(T) is a composite estimate of its basis limit in a vacuum, with ωB97M-V's solvation energy added: Hartree–Fock in quadruple zeta, MP2's correlation extrapolated from triple and quadruple zeta (both by PySCF), and Psi4's DLPNO-CCSD(T) less its local MP2 in triple zeta, with its normal cut-offs, but for a tight one on pairs and looser ones on triples. The bases are jun-cc-pV(n+d)Z for H, B to F and Al to Cl, cc-pwCVnZ for the d block, and aug-cc-pwCVnZ less its highest diffuse shell for the heavier p block, with core potentials from Cu on. The d block's outer cores and the heavier p block's d shells are correlated, and other cores are frozen. On 14 small reactions of ours, the local approximation was 0.014 eV (0.6% of their mean size) from canonical CCSD(T) on average, and at most 0.04 eV (3%), and bound every complex a little too weakly.", "charges_and_bond_orders": "Charges, Wiberg's bond orders (both in intrinsic atomic orbitals) and frontier levels are ωB97M-V's in SMD. Atoms are numbered by their lines in that point's own structure, and angles are in degrees.", "free_energies": "A free energy adds to each method's energy the zero-point and thermal terms of a rigid rotor and harmonic oscillator, with Grimme's free-rotor entropy for soft modes, at 1 mol/L. Each state is the lowest arrangement that was found for it, with no symmetry number or entropy of conformers, so values are for one bond. Changes of conformer and of hydrogen bonds, the moves of protons away from an intermediate's centre or within the reactants' and products' complexes, and a metal's uptake of water are all taken to be fast.", "barriers_and_rates": "The barrier is the largest rise in free energy along the path, from the separate reactants, their complex, or any intermediate that is reached before that rise's top. B3LYP-D4, with estimated thermal terms, judges which minima off the path are so reached. But where such a minimum seemed deep enough to raise the barrier, and its way in lay within about 30 kJ/mol of that top, ωB97M-V at 25 °C settles it for all methods. Every method's barrier is along the path that is lowest by ωB97M-V, which needn't be its own lowest. Rates are Eyring's, with no tunnelling or recrossing. The continuum is that of pure water at 25 °C at every temperature, which is a rough stand-in for a hot or concentrated bath, and its own entropy is counted in the energy. Bringing molecules together costs a gas's entropy here, so a barrier from the separate reactants probably grows too fast with temperature, by roughly 15 kJ/mol in 100 K, and these rates give no reliable activation energy."}, "known_errors": "These calculations missed their check against measurements, in every method. On 31 measured rates of molecules in water, ωB97M-V's barriers are 13 kJ/mol (17%) off on average, which is over a hundredfold in rate. It orders 49 of 53 clearly different pairs of molecules' rates rightly, but its differences are about as far off as the measured ones are large. Against 19 etch rates of Si, Ge and their compounds, each taken as one site's barrier, it's 27 kJ/mol (30%) off, and orders only 16 of 21 clear pairs rightly, so it doesn't predict selectivities. Its 22 activation energies are 30 kJ/mol (51%) too low on average. No molecule tested an oxidation, fluoride's attack on Si, or any bond of Si or Ge but Si–O, and nothing tested HfO₂, ZrO₂, a low-k film or any III–V compound but AlN. For Si–N bonds, ωB97M-V's barriers are 38 kJ/mol (40%) too low on average against six etch rates of silicon nitride, and they wrongly make it faster than silica in dilute HF. In our own tests, three new searches in place of the one, with an earlier and less thorough way of following them up, moved 102 barriers by 4 kJ/mol (6%) on average, 13 of them by over 10, and by at most 26. Converging and vibrating the structures again in a triple-zeta basis on every atom moved 21 smaller cases' barriers by 1.2 kJ/mol (1.4%) on average, and by at most 4. The forces leave out the grid's response. Adding it, on a finer grid, moved 34 structures' free energies by 0.3 kJ/mol on average (0.4% of a typical barrier), and by at most 3.", "separate_reactants": {"about": "The zero of every level is the cluster alone at 1 mol/L, and the etchant together with its waters at 1 mol/L, each in the continuum.", "cluster": {"centre": "Si6", "centre's_charge": 2.12, "centre's_neighbours": [{"atoms": "Si6–N5", "group": "NH(Si), which leaves", "length_ang": 1.685, "bond_order": 0.79, "charge": -1.25, "hydrogen_bonds_accepted": 0}, {"atoms": "Si6–F7", "group": "F", "length_ang": 1.586, "bond_order": 0.67, "charge": -0.56, "hydrogen_bonds_accepted": 0, "angle_from_the_leaving_atom": 114}, {"atoms": "Si6–F8", "group": "F", "length_ang": 1.584, "bond_order": 0.66, "charge": -0.56, "hydrogen_bonds_accepted": 0, "angle_from_the_leaving_atom": 110}, {"atoms": "Si6–F9", "group": "F", "length_ang": 1.583, "bond_order": 0.67, "charge": -0.56, "hydrogen_bonds_accepted": 0, "angle_from_the_leaving_atom": 111}], "highest_filled_eV": -11.857, "lowest_empty_eV": 0.512, "imaginary_modes_counted_as_real_per_cm": ["30i"]}, "etchant_with_its_waters": {"molecules": "HF + 3 H₂O", "highest_filled_eV": -11.694}}, "mechanism": "associative: the centre takes a new group, and the bond breaks afterwards", "lowest_path_found": [{"point": "the reactants' complex", "molecules": "Si₂HNF₆ + HF + 3 H₂O", "free_energy_at_25_C_kJ_per_mol": {"ωB97M-V": 19.1, "PBE0-D3(BJ)": 24.2, "r²SCAN-D4": 17.5, "LC-ωPBE-D3(BJ)": 23.4, "ωB97M-V in C-PCM": 23.2}, "energy_without_thermal_terms_by_ωB97M-V_kJ_per_mol": -31.2, "centre": "Si6", "centre's_charge": 2.09, "centre's_neighbours": [{"atoms": "Si6–N5", "group": "NH(Si), which leaves", "length_ang": 1.678, "bond_order": 0.8, "charge": -1.25, "hydrogen_bonds_accepted": 0}, {"atoms": "Si6–F7", "group": "F", "length_ang": 1.595, "bond_order": 0.65, "charge": -0.57, "hydrogen_bonds_accepted": 0, "angle_from_the_leaving_atom": 108}, {"atoms": "Si6–F8", "group": "F", "length_ang": 1.589, "bond_order": 0.66, "charge": -0.57, "hydrogen_bonds_accepted": 0, "angle_from_the_leaving_atom": 117}, {"atoms": "Si6–F9", "group": "F", "length_ang": 1.585, "bond_order": 0.66, "charge": -0.56, "hydrogen_bonds_accepted": 0, "angle_from_the_leaving_atom": 114}]}, {"point": "saddle 1", "what": "Between the two ends of its descents, Si6–F10 forms, H15 moves from F10 to O12 and H19 moves from O12 to O11.", "unstable_mode_per_cm": "63i", "that_mode_mostly_changes": ["Si6–F10"], "free_energy_at_25_C_kJ_per_mol": {"ωB97M-V": 24.0, "PBE0-D3(BJ)": 28.1, "r²SCAN-D4": 20.5, "LC-ωPBE-D3(BJ)": 27.7, "ωB97M-V in C-PCM": 29.8}, "energy_without_thermal_terms_by_ωB97M-V_kJ_per_mol": -29.0, "centre": "Si6", "centre's_charge": 2.07, "centre's_neighbours": [{"atoms": "Si6–N5", "group": "NH(Si), which leaves", "length_ang": 1.69, "bond_order": 0.79, "charge": -1.24, "hydrogen_bonds_accepted": 0}, {"atoms": "Si6–F7", "group": "F", "length_ang": 1.588, "bond_order": 0.66, "charge": -0.56, "hydrogen_bonds_accepted": 0, "angle_from_the_leaving_atom": 118}, {"atoms": "Si6–F8", "group": "F", "length_ang": 1.591, "bond_order": 0.65, "charge": -0.57, "hydrogen_bonds_accepted": 0, "angle_from_the_leaving_atom": 119}, {"atoms": "Si6–F9", "group": "F", "length_ang": 1.613, "bond_order": 0.61, "charge": -0.59, "hydrogen_bonds_accepted": 0, "angle_from_the_leaving_atom": 102}, {"atoms": "Si6–F10", "group": "FH", "length_ang": 2.433, "bond_order": 0.13, "charge": -0.56, "hydrogen_bonds_accepted": 0, "angle_from_the_leaving_atom": 80}], "other_changing_bonds": [{"atoms": "F10–H15", "length_ang": 1.067, "bond_order": 0.48}, {"atoms": "O12–H15", "length_ang": 1.306, "bond_order": 0.34}]}, {"point": "intermediate 1", "what": "an adduct", "molecules": "Si₂HNF₇⁻ + H₃O⁺ + 2 H₂O", "free_energy_at_25_C_kJ_per_mol": {"ωB97M-V": -23.4, "PBE0-D3(BJ)": -20.3, "r²SCAN-D4": -27.7, "LC-ωPBE-D3(BJ)": -23.4, "ωB97M-V in C-PCM": -6.1}, "energy_without_thermal_terms_by_ωB97M-V_kJ_per_mol": -85.2, "centre": "Si6", "centre's_charge": 2.02, "centre's_neighbours": [{"atoms": "Si6–N5", "group": "NH(Si), which leaves", "length_ang": 1.732, "bond_order": 0.71, "charge": -1.23, "hydrogen_bonds_accepted": 0}, {"atoms": "Si6–F7", "group": "F", "length_ang": 1.706, "bond_order": 0.49, "charge": -0.61, "hydrogen_bonds_accepted": 1, "angle_from_the_leaving_atom": 91}, {"atoms": "Si6–F8", "group": "F", "length_ang": 1.645, "bond_order": 0.58, "charge": -0.58, "hydrogen_bonds_accepted": 1, "angle_from_the_leaving_atom": 121}, {"atoms": "Si6–F9", "group": "F", "length_ang": 1.699, "bond_order": 0.5, "charge": -0.63, "hydrogen_bonds_accepted": 0, "angle_from_the_leaving_atom": 89}, {"atoms": "Si6–F10", "group": "F", "length_ang": 1.628, "bond_order": 0.61, "charge": -0.59, "hydrogen_bonds_accepted": 0, "angle_from_the_leaving_atom": 124}], "imaginary_modes_counted_as_real_per_cm": ["7i"]}, {"point": "saddle 2", "what": "Between the two ends of its descents, Si6–O11 forms.", "unstable_mode_per_cm": "71i", "that_mode_mostly_changes": ["Si6–O11"], "free_energy_at_25_C_kJ_per_mol": {"ωB97M-V": 5.8, "PBE0-D3(BJ)": 16.7, "r²SCAN-D4": 3.1, "LC-ωPBE-D3(BJ)": 10.9, "ωB97M-V in C-PCM": 25.6}, "energy_without_thermal_terms_by_ωB97M-V_kJ_per_mol": -49.2, "centre": "Si6", "centre's_charge": 2.0, "centre's_neighbours": [{"atoms": "Si6–N5", "group": "NH(Si), which leaves", "length_ang": 1.752, "bond_order": 0.69, "charge": -1.22, "hydrogen_bonds_accepted": 0}, {"atoms": "Si6–F7", "group": "F", "length_ang": 1.674, "bond_order": 0.55, "charge": -0.57, "hydrogen_bonds_accepted": 1, "angle_from_the_leaving_atom": 149}, {"atoms": "Si6–F8", "group": "F", "length_ang": 1.632, "bond_order": 0.59, "charge": -0.61, "hydrogen_bonds_accepted": 0, "angle_from_the_leaving_atom": 110}, {"atoms": "Si6–F9", "group": "F", "length_ang": 1.724, "bond_order": 0.47, "charge": -0.59, "hydrogen_bonds_accepted": 1, "angle_from_the_leaving_atom": 87}, {"atoms": "Si6–F10", "group": "F", "length_ang": 1.666, "bond_order": 0.55, "charge": -0.63, "hydrogen_bonds_accepted": 0, "angle_from_the_leaving_atom": 91}, {"atoms": "Si6–O11", "group": "OH₂", "length_ang": 2.778, "bond_order": 0.08, "charge": -0.77, "hydrogen_bonds_accepted": 0, "angle_from_the_leaving_atom": 78}]}, {"point": "intermediate 2", "what": "an adduct", "molecules": "Si₂H₃NOF₇⁻ + H₃O⁺ + H₂O", "free_energy_at_25_C_kJ_per_mol": {"ωB97M-V": 3.5, "PBE0-D3(BJ)": 15.4, "r²SCAN-D4": 2.3, "LC-ωPBE-D3(BJ)": 6.7, "ωB97M-V in C-PCM": 23.9}, "energy_without_thermal_terms_by_ωB97M-V_kJ_per_mol": -62.5, "centre": "Si6", "centre's_charge": 1.97, "centre's_neighbours": [{"atoms": "Si6–N5", "group": "NH(Si), which leaves", "length_ang": 1.793, "bond_order": 0.61, "charge": -1.23, "hydrogen_bonds_accepted": 0}, {"atoms": "Si6–F7", "group": "F", "length_ang": 1.677, "bond_order": 0.54, "charge": -0.63, "hydrogen_bonds_accepted": 0, "angle_from_the_leaving_atom": 171}, {"atoms": "Si6–F8", "group": "F", "length_ang": 1.713, "bond_order": 0.49, "charge": -0.58, "hydrogen_bonds_accepted": 1, "angle_from_the_leaving_atom": 97}, {"atoms": "Si6–F9", "group": "F", "length_ang": 1.677, "bond_order": 0.53, "charge": -0.64, "hydrogen_bonds_accepted": 0, "angle_from_the_leaving_atom": 92}, {"atoms": "Si6–F10", "group": "F", "length_ang": 1.724, "bond_order": 0.46, "charge": -0.6, "hydrogen_bonds_accepted": 1, "angle_from_the_leaving_atom": 88}, {"atoms": "Si6–O11", "group": "OH₂", "length_ang": 1.996, "bond_order": 0.33, "charge": -0.67, "hydrogen_bonds_accepted": 0, "angle_from_the_leaving_atom": 88}]}, {"point": "saddle 3", "what": "Between the two ends of its descents, H19 moves from O12 to N5.", "unstable_mode_per_cm": "561i", "that_mode_mostly_changes": ["N5–H19", "O12–H19"], "free_energy_at_25_C_kJ_per_mol": {"ωB97M-V": 0.2, "PBE0-D3(BJ)": 8.1, "r²SCAN-D4": -8.3, "LC-ωPBE-D3(BJ)": 1.8, "ωB97M-V in C-PCM": 14.8}, "energy_without_thermal_terms_by_ωB97M-V_kJ_per_mol": -63.8, "note": "By ωB97M-V, with the thermal terms, it lies under a neighbouring minimum, and so is no barrier from that side.", "centre": "Si6", "centre's_charge": 1.97, "centre's_neighbours": [{"atoms": "Si6–N5", "group": "NH(Si), which leaves", "length_ang": 1.87, "bond_order": 0.52, "charge": -1.13, "hydrogen_bonds_accepted": 1}, {"atoms": "Si6–F7", "group": "F", "length_ang": 1.695, "bond_order": 0.5, "charge": -0.62, "hydrogen_bonds_accepted": 0, "angle_from_the_leaving_atom": 91}, {"atoms": "Si6–F8", "group": "F", "length_ang": 1.675, "bond_order": 0.53, "charge": -0.64, "hydrogen_bonds_accepted": 0, "angle_from_the_leaving_atom": 94}, {"atoms": "Si6–F9", "group": "F", "length_ang": 1.696, "bond_order": 0.5, "charge": -0.61, "hydrogen_bonds_accepted": 1, "angle_from_the_leaving_atom": 92}, {"atoms": "Si6–F10", "group": "F", "length_ang": 1.676, "bond_order": 0.53, "charge": -0.64, "hydrogen_bonds_accepted": 0, "angle_from_the_leaving_atom": 95}, {"atoms": "Si6–O13", "group": "OH₂", "length_ang": 1.936, "bond_order": 0.37, "charge": -0.66, "hydrogen_bonds_accepted": 0, "angle_from_the_leaving_atom": 180}], "other_changing_bonds": [{"atoms": "N5–H19", "length_ang": 1.394, "bond_order": 0.34}, {"atoms": "O12–H19", "length_ang": 1.148, "bond_order": 0.49}]}, {"point": "intermediate 3", "what": "an adduct", "molecules": "Si₂H₄NOF₇ + 2 H₂O", "free_energy_at_25_C_kJ_per_mol": {"ωB97M-V": -41.2, "PBE0-D3(BJ)": -29.8, "r²SCAN-D4": -42.8, "LC-ωPBE-D3(BJ)": -38.6, "ωB97M-V in C-PCM": -32.7}, "energy_without_thermal_terms_by_ωB97M-V_kJ_per_mol": -112.4, "centre": "Si6", "centre's_charge": 2.0, "centre's_neighbours": [{"atoms": "Si6–N5", "group": "NH₂(Si), which leaves", "length_ang": 2.033, "bond_order": 0.37, "charge": -0.99, "hydrogen_bonds_accepted": 0}, {"atoms": "Si6–F7", "group": "F", "length_ang": 1.668, "bond_order": 0.53, "charge": -0.64, "hydrogen_bonds_accepted": 0, "angle_from_the_leaving_atom": 86}, {"atoms": "Si6–F8", "group": "F", "length_ang": 1.684, "bond_order": 0.52, "charge": -0.61, "hydrogen_bonds_accepted": 0, "angle_from_the_leaving_atom": 86}, {"atoms": "Si6–F9", "group": "F", "length_ang": 1.674, "bond_order": 0.53, "charge": -0.64, "hydrogen_bonds_accepted": 0, "angle_from_the_leaving_atom": 86}, {"atoms": "Si6–F10", "group": "F", "length_ang": 1.658, "bond_order": 0.56, "charge": -0.62, "hydrogen_bonds_accepted": 0, "angle_from_the_leaving_atom": 179}, {"atoms": "Si6–O12", "group": "OH₂", "length_ang": 1.842, "bond_order": 0.43, "charge": -0.71, "hydrogen_bonds_accepted": 0, "angle_from_the_leaving_atom": 87}]}, {"point": "saddle 4", "what": "Between the two ends of its descents, Si6–N5 breaks and H20 moves from O11 to O13.", "unstable_mode_per_cm": "55i", "that_mode_mostly_changes": ["N5–Si6"], "free_energy_at_25_C_kJ_per_mol": {"ωB97M-V": -20.1, "PBE0-D3(BJ)": -9.6, "r²SCAN-D4": -24.4, "LC-ωPBE-D3(BJ)": -17.2, "ωB97M-V in C-PCM": -5.0}, "energy_without_thermal_terms_by_ωB97M-V_kJ_per_mol": -84.0, "centre": "Si6", "centre's_charge": 2.05, "centre's_neighbours": [{"atoms": "Si6–N5", "group": "NH₂(Si), which leaves", "length_ang": 3.05, "bond_order": 0.04, "charge": -1.05, "hydrogen_bonds_accepted": 0}, {"atoms": "Si6–F7", "group": "F", "length_ang": 1.651, "bond_order": 0.58, "charge": -0.61, "hydrogen_bonds_accepted": 0, "angle_from_the_leaving_atom": 70}, {"atoms": "Si6–F8", "group": "F", "length_ang": 1.628, "bond_order": 0.59, "charge": -0.61, "hydrogen_bonds_accepted": 0, "angle_from_the_leaving_atom": 174}, {"atoms": "Si6–F9", "group": "F", "length_ang": 1.669, "bond_order": 0.54, "charge": -0.64, "hydrogen_bonds_accepted": 0, "angle_from_the_leaving_atom": 82}, {"atoms": "Si6–F10", "group": "F", "length_ang": 1.679, "bond_order": 0.54, "charge": -0.63, "hydrogen_bonds_accepted": 0, "angle_from_the_leaving_atom": 85}, {"atoms": "Si6–O11", "group": "OH", "length_ang": 1.71, "bond_order": 0.61, "charge": -0.83, "hydrogen_bonds_accepted": 1, "angle_from_the_leaving_atom": 78}], "other_changing_bonds": [{"atoms": "O11–H20", "length_ang": 1.404, "bond_order": 0.25}, {"atoms": "O13–H20", "length_ang": 1.07, "bond_order": 0.57}]}, {"point": "the products' complex", "molecules": "SiHOF₄⁻ + SiH₂NF₃ + H₃O⁺ + H₂O", "free_energy_at_25_C_kJ_per_mol": {"ωB97M-V": -38.0, "PBE0-D3(BJ)": -33.3, "r²SCAN-D4": -46.2, "LC-ωPBE-D3(BJ)": -35.3, "ωB97M-V in C-PCM": -25.7}, "energy_without_thermal_terms_by_ωB97M-V_kJ_per_mol": -103.3, "centre": "Si6", "centre's_charge": 2.06, "centre's_neighbours": [{"atoms": "Si6–N5", "group": "NH₂(Si), which leaves", "length_ang": 3.853, "bond_order": 0, "charge": -1.04, "hydrogen_bonds_accepted": 1}, {"atoms": "Si6–F7", "group": "F", "length_ang": 1.64, "bond_order": 0.59, "charge": -0.59, "hydrogen_bonds_accepted": 1}, {"atoms": "Si6–F8", "group": "F", "length_ang": 1.63, "bond_order": 0.6, "charge": -0.6, "hydrogen_bonds_accepted": 0}, {"atoms": "Si6–F9", "group": "F", "length_ang": 1.689, "bond_order": 0.51, "charge": -0.62, "hydrogen_bonds_accepted": 0}, {"atoms": "Si6–F10", "group": "F", "length_ang": 1.681, "bond_order": 0.54, "charge": -0.64, "hydrogen_bonds_accepted": 0}, {"atoms": "Si6–O11", "group": "OH", "length_ang": 1.677, "bond_order": 0.67, "charge": -0.85, "hydrogen_bonds_accepted": 1}], "imaginary_modes_counted_as_real_per_cm": ["24i"]}], "barrier": {"at_25_C_kJ_per_mol": {"ωB97M-V": 29.3, "PBE0-D3(BJ)": 37.0, "r²SCAN-D4": 30.8, "LC-ωPBE-D3(BJ)": 34.3, "ωB97M-V in C-PCM": 31.7}, "range_over_the_methods_kJ_per_mol": 7.7, "that_range_as_percent_of_ωB97M-V's_barrier": 26, "by_ωB97M-V_it_runs": "from intermediate 1 to saddle 2", "its_parts_by_ωB97M-V_kJ_per_mol": {"energy_in_a_vacuum": 30.4, "the_continuum": 5.5, "zero_point_energy": -6.6, "thermal_enthalpy": 0.6, "minus_T_times_entropy": -0.6}, "the_same_rise_by_the_structures'_B3LYP-D4_kJ_per_mol": 34.4}, "rates": [{"celsius": 25, "barrier_by_ωB97M-V_kJ_per_mol": 29.3, "log10_of_the_rate_per_second_with_1_mol_per_L_of_etchant": {"ωB97M-V": 7.7, "PBE0-D3(BJ)": 6.3, "r²SCAN-D4": 7.4, "LC-ωPBE-D3(BJ)": 6.8, "ωB97M-V in C-PCM": 7.2}}, {"celsius": 80, "barrier_by_ωB97M-V_kJ_per_mol": 33.8, "log10_of_the_rate_per_second_with_1_mol_per_L_of_etchant": {"ωB97M-V": 7.9, "PBE0-D3(BJ)": 7.3, "r²SCAN-D4": 8.3, "LC-ωPBE-D3(BJ)": 7.3, "ωB97M-V in C-PCM": 7.0}}], "another_path": {"mechanism": "associative: the centre takes a new group, and the bond breaks afterwards", "points": ["the reactants' complex", "saddle 1", "intermediate 1", {"point": "saddle 5", "what": "Between the two ends of its descents, H14 moves from O13 to N5 and H21 moves from O12 to O13.", "unstable_mode_per_cm": "707i", "that_mode_mostly_changes": ["O13–H14", "N5–H14"], "free_energy_at_25_C_kJ_per_mol": {"ωB97M-V": 10.1, "PBE0-D3(BJ)": 8.6, "r²SCAN-D4": 0.6, "LC-ωPBE-D3(BJ)": 8.8, "ωB97M-V in C-PCM": 17.3}, "energy_without_thermal_terms_by_ωB97M-V_kJ_per_mol": -42.4, "centre": "Si6", "centre's_charge": 2.06, "centre's_neighbours": [{"atoms": "Si6–N5", "group": "NH₂(Si), which leaves", "length_ang": 1.824, "bond_order": 0.56, "charge": -1.1, "hydrogen_bonds_accepted": 0}, {"atoms": "Si6–F7", "group": "F", "length_ang": 1.667, "bond_order": 0.54, "charge": -0.63, "hydrogen_bonds_accepted": 0, "angle_from_the_leaving_atom": 89}, {"atoms": "Si6–F8", "group": "F", "length_ang": 1.621, "bond_order": 0.62, "charge": -0.59, "hydrogen_bonds_accepted": 0, "angle_from_the_leaving_atom": 121}, {"atoms": "Si6–F9", "group": "F", "length_ang": 1.623, "bond_order": 0.62, "charge": -0.59, "hydrogen_bonds_accepted": 0, "angle_from_the_leaving_atom": 120}, {"atoms": "Si6–F10", "group": "F", "length_ang": 1.694, "bond_order": 0.5, "charge": -0.62, "hydrogen_bonds_accepted": 0, "angle_from_the_leaving_atom": 87}], "other_changing_bonds": [{"atoms": "N5–H14", "length_ang": 1.223, "bond_order": 0.49}, {"atoms": "O13–H14", "length_ang": 1.31, "bond_order": 0.34}], "other_imaginary_modes_counted_as_real_per_cm": ["14i"]}, {"point": "intermediate 4", "what": "an adduct", "molecules": "Si₂H₂NF₇ + 3 H₂O", "free_energy_at_25_C_kJ_per_mol": {"ωB97M-V": -8.7, "PBE0-D3(BJ)": -5.0, "r²SCAN-D4": -11.1, "LC-ωPBE-D3(BJ)": -6.3, "ωB97M-V in C-PCM": -5.7}, "energy_without_thermal_terms_by_ωB97M-V_kJ_per_mol": -64.6, "centre": "Si6", "centre's_charge": 2.08, "centre's_neighbours": [{"atoms": "Si6–N5", "group": "NH₂(Si), which leaves", "length_ang": 1.967, "bond_order": 0.43, "charge": -1.03, "hydrogen_bonds_accepted": 0}, {"atoms": "Si6–F7", "group": "F", "length_ang": 1.615, "bond_order": 0.62, "charge": -0.59, "hydrogen_bonds_accepted": 0, "angle_from_the_leaving_atom": 87}, {"atoms": "Si6–F8", "group": "F", "length_ang": 1.616, "bond_order": 0.61, "charge": -0.59, "hydrogen_bonds_accepted": 0, "angle_from_the_leaving_atom": 88}, {"atoms": "Si6–F9", "group": "F", "length_ang": 1.624, "bond_order": 0.6, "charge": -0.58, "hydrogen_bonds_accepted": 0, "angle_from_the_leaving_atom": 86}, {"atoms": "Si6–F10", "group": "F", "length_ang": 1.646, "bond_order": 0.59, "charge": -0.61, "hydrogen_bonds_accepted": 0, "angle_from_the_leaving_atom": 179}], "imaginary_modes_counted_as_real_per_cm": ["14i"]}, {"point": "saddle 6", "what": "Between the two ends of its descents, Si6–O11 forms.", "unstable_mode_per_cm": "56i", "that_mode_mostly_changes": ["Si6–O11"], "free_energy_at_25_C_kJ_per_mol": {"ωB97M-V": -0.8, "PBE0-D3(BJ)": 7.6, "r²SCAN-D4": -1.9, "LC-ωPBE-D3(BJ)": 3.8, "ωB97M-V in C-PCM": 2.2}, "energy_without_thermal_terms_by_ωB97M-V_kJ_per_mol": -55.7, "centre": "Si6", "centre's_charge": 2.06, "centre's_neighbours": [{"atoms": "Si6–N5", "group": "NH₂(Si), which leaves", "length_ang": 1.971, "bond_order": 0.43, "charge": -1.02, "hydrogen_bonds_accepted": 0}, {"atoms": "Si6–F7", "group": "F", "length_ang": 1.632, "bond_order": 0.59, "charge": -0.58, "hydrogen_bonds_accepted": 0, "angle_from_the_leaving_atom": 85}, {"atoms": "Si6–F8", "group": "F", "length_ang": 1.615, "bond_order": 0.61, "charge": -0.59, "hydrogen_bonds_accepted": 0, "angle_from_the_leaving_atom": 90}, {"atoms": "Si6–F9", "group": "F", "length_ang": 1.621, "bond_order": 0.61, "charge": -0.59, "hydrogen_bonds_accepted": 0, "angle_from_the_leaving_atom": 85}, {"atoms": "Si6–F10", "group": "F", "length_ang": 1.644, "bond_order": 0.59, "charge": -0.61, "hydrogen_bonds_accepted": 0, "angle_from_the_leaving_atom": 173}, {"atoms": "Si6–O11", "group": "OH₂", "length_ang": 3.091, "bond_order": 0.04, "charge": -0.75, "hydrogen_bonds_accepted": 1, "angle_from_the_leaving_atom": 90}]}, "intermediate 3", "saddle 4", "the products' complex"], "barrier_at_25_C_kJ_per_mol": {"ωB97M-V": 33.5, "PBE0-D3(BJ)": 28.9, "r²SCAN-D4": 28.3, "LC-ωPBE-D3(BJ)": 32.2, "ωB97M-V in C-PCM": 29.8}}, "other_minima": [{"point": "intermediate 5", "what": "an adduct", "molecules": "Si₂H₃NOF₆ + HF + 2 H₂O", "free_energy_at_25_C_kJ_per_mol": {"ωB97M-V": 1.9, "PBE0-D3(BJ)": 4.4, "r²SCAN-D4": -2.8, "LC-ωPBE-D3(BJ)": 0.4, "ωB97M-V in C-PCM": 10.6}, "energy_without_thermal_terms_by_ωB97M-V_kJ_per_mol": -53.6, "centre": "Si6", "centre's_charge": 2.01, "centre's_neighbours": [{"atoms": "Si6–N5", "group": "NH(Si), which leaves", "length_ang": 1.733, "bond_order": 0.72, "charge": -1.22, "hydrogen_bonds_accepted": 0}, {"atoms": "Si6–F7", "group": "F", "length_ang": 1.671, "bond_order": 0.53, "charge": -0.64, "hydrogen_bonds_accepted": 0, "angle_from_the_leaving_atom": 93}, {"atoms": "Si6–F8", "group": "F", "length_ang": 1.628, "bond_order": 0.61, "charge": -0.59, "hydrogen_bonds_accepted": 0, "angle_from_the_leaving_atom": 121}, {"atoms": "Si6–F9", "group": "F", "length_ang": 1.698, "bond_order": 0.49, "charge": -0.63, "hydrogen_bonds_accepted": 0, "angle_from_the_leaving_atom": 89}, {"atoms": "Si6–O13", "group": "OH₂", "length_ang": 1.731, "bond_order": 0.55, "charge": -0.71, "hydrogen_bonds_accepted": 0, "angle_from_the_leaving_atom": 124}], "imaginary_modes_counted_as_real_per_cm": ["61i"]}], "ways_into_side_wells": [{"from": "the reactants' complex", "to": "intermediate 5", "point": "held point 1", "what": "No lower saddle was found for this part, in which Si6–O11 forms. In its place this is the structure relaxed with Si6–O11 held apart, from which DFT falls to the bonded side when it's let go.", "force_left_on_that_bond_eV_per_ang": 0.14, "free_energy_at_25_C_kJ_per_mol": {"ωB97M-V": 25.9, "PBE0-D3(BJ)": 28.7, "r²SCAN-D4": 23.1, "LC-ωPBE-D3(BJ)": 29.0, "ωB97M-V in C-PCM": 29.6}, "energy_without_thermal_terms_by_ωB97M-V_kJ_per_mol": -24.0, "centre": "Si6", "centre's_charge": 2.11, "centre's_neighbours": [{"atoms": "Si6–N5", "group": "NH(Si), which leaves", "length_ang": 1.684, "bond_order": 0.79, "charge": -1.25, "hydrogen_bonds_accepted": 0}, {"atoms": "Si6–F7", "group": "F", "length_ang": 1.587, "bond_order": 0.66, "charge": -0.56, "hydrogen_bonds_accepted": 0, "angle_from_the_leaving_atom": 114}, {"atoms": "Si6–F8", "group": "F", "length_ang": 1.582, "bond_order": 0.67, "charge": -0.56, "hydrogen_bonds_accepted": 0, "angle_from_the_leaving_atom": 111}, {"atoms": "Si6–F9", "group": "F", "length_ang": 1.586, "bond_order": 0.67, "charge": -0.56, "hydrogen_bonds_accepted": 0, "angle_from_the_leaving_atom": 110}, {"atoms": "Si6–O11", "group": "OH₂", "length_ang": 3.365, "bond_order": 0, "charge": -0.75, "hydrogen_bonds_accepted": 1, "angle_from_the_leaving_atom": 75}]}], "net_reaction": {"about": "That bond's reaction with the neutral reagent, between separate molecules in the continuum with no explicit water, each at 1 mol/L but for water, which is pure. Against eight measured equilibria, ωB97M-V's net reactions are 28 kJ/mol (109%) too favourable for the four in which HF replaces a borate's OH, and 6 (47%) off on average for the rest. Against the NBS tables (Wagman et al., J. Phys. Chem. Ref. Data 11, Suppl. 2, 1982), ωB97M-V in SMD hydrates a lone HF 14 kJ/mol (43%) too weakly, and a water 4 kJ/mol (16%) too strongly, which by itself makes the side with HF too high.", "smiles": "F + F[Si](F)(F)N[Si](F)(F)F >> F[Si](F)(F)F + N[Si](F)(F)F", "free_energy_at_25_C_kJ_per_mol": {"ωB97M-V": -63.9, "PBE0-D3(BJ)": -61.0, "r²SCAN-D4": -68.7, "LC-ωPBE-D3(BJ)": -59.6, "CCSD(T)": -65.9, "ωB97M-V in C-PCM": -66.3}, "energy_without_thermal_terms_by_ωB97M-V_kJ_per_mol": -53.8}, "other_saddles_or_held_points": {"about": "These are the structures' own B3LYP-D4 energies, with no thermal terms, above the reactants' complex. None is on the paths above.", "list": [{"between": ["intermediate 3", "a side reaction's product"], "is_a_saddle": true, "energy_kJ_per_mol": -52.4, "changing_bonds_ang": ["Si–O 2.63", "O–H 1.27", "O–H 1.15"]}, {"between": ["the reactants' complex", "a side reaction's product"], "is_a_saddle": true, "energy_kJ_per_mol": 2.4, "changing_bonds_ang": ["Si–F 2.50", "F–H 1.19", "O–H 1.16", "O–H 1.58"]}, {"between": ["intermediate 3", "intermediate 1"], "is_a_saddle": true, "energy_kJ_per_mol": 2.8, "changing_bonds_ang": ["N–H 1.64", "Si–O 2.43", "O–H 1.51", "O–H 1.04", "O–H 1.04"]}, {"between": ["the products' complex", "intermediate 4"], "is_a_saddle": true, "energy_kJ_per_mol": 3.7, "changing_bonds_ang": ["N–Si 2.59", "Si–O 3.09"]}, {"between": ["intermediate 5", "intermediate 2"], "is_a_saddle": true, "energy_kJ_per_mol": 6.7, "changing_bonds_ang": ["Si–F 2.31", "F–H 1.05", "O–H 1.33"]}]}, "starts_in_the_search": 8974, "series": ["SiF₃ bound to N, in which what changes is the group that leaves", "SiF₃–NHSiF₃ with each etchant"], "structures_ang": {"the separate cluster": ["F -1.192 -1.942 1.298", "Si -0.971 -1.189 -0.080", "F -2.202 -0.207 -0.252", "F -1.034 -2.305 -1.202", "N 0.475 -0.327 -0.174", "Si 0.822 1.293 0.136", "F 0.845 2.208 -1.158", "F -0.275 1.902 1.103", "F 2.249 1.455 0.803", "H 1.283 -0.887 -0.474"], "the reactants' complex": ["F 2.160 1.263 2.071", "Si 1.874 0.126 0.990", "F 2.255 0.828 -0.383", "F 2.931 -1.021 1.270", "N 0.282 -0.377 1.159", "Si -0.500 -1.852 0.993", "F -1.665 -1.919 2.081", "F -1.267 -2.104 -0.375", "F 0.435 -3.101 1.268", "F 1.456 -1.803 -1.032", "O -1.022 1.580 -1.500", "O -1.560 1.782 1.247", "O 0.258 -0.476 -2.640", "H -0.376 0.408 1.357", "H 0.963 -1.235 -1.735", "H -1.840 1.800 -1.971", "H -1.249 1.642 -0.545", "H -2.468 1.612 1.547", "H -1.313 2.629 1.650", "H -0.218 0.275 -2.183", "H 0.865 -0.058 -3.271"], "saddle 1": ["F -0.293 -1.844 -2.238", "Si -1.167 -0.531 -2.081", "F -2.630 -0.982 -1.655", "F -1.339 0.079 -3.539", "N -0.449 0.509 -0.973", "Si -1.052 1.966 -0.364", "F -0.221 3.294 -0.625", "F -1.690 1.994 1.093", "F -2.360 2.189 -1.281", "F 0.888 1.692 1.079", "O 0.486 -2.164 1.361", "O 0.515 0.070 2.770", "O 2.075 -0.876 -0.491", "H 0.486 0.196 -0.658", "H 0.716 0.978 1.852", "H -0.377 -2.346 0.958", "H 1.048 -1.819 0.627", "H -0.335 0.228 3.212", "H 0.430 -0.813 2.296", "H 2.854 -0.489 -0.063", "H 2.415 -1.330 -1.278"], "intermediate 1": ["F -0.544 -3.578 1.374", "Si -0.931 -2.080 0.992", "F -0.906 -1.285 2.373", "F -2.472 -2.144 0.579", "N -0.062 -1.394 -0.262", "Si 1.637 -1.062 -0.254", "F 1.539 -0.329 -1.791", "F 2.232 0.344 0.360", "F 1.742 -1.771 1.287", "F 2.775 -2.080 -0.818", "O -1.482 1.923 -0.079", "O -0.363 1.551 -2.294", "O 0.296 1.877 1.710", "H -0.597 -1.119 -1.086", "H -0.748 1.902 0.666", "H -2.120 1.209 0.103", "H 1.096 1.453 1.343", "H -0.973 1.203 -2.964", "H -1.031 1.735 -1.013", "H 0.568 2.772 1.969", "H 0.342 0.874 -2.198"], "saddle 2": ["F 1.986 -1.441 3.279", "Si 1.735 -0.604 1.939", "F 1.799 -1.691 0.770", "F 3.062 0.262 1.745", "N 0.317 0.257 2.075", "Si -0.359 1.348 0.884", "F -1.250 1.583 -0.514", "F 0.196 2.859 1.150", "F 0.960 0.913 -0.137", "F -1.767 1.503 1.762", "O -1.414 -1.095 0.083", "O 1.054 -0.497 -2.418", "O -1.190 0.324 -2.843", "H -0.228 0.113 2.925", "H 1.188 -0.077 -1.537", "H -1.478 -1.609 0.902", "H -2.333 -0.988 -0.205", "H 1.087 -1.457 -2.267", "H -0.160 -0.128 -2.705", "H -1.851 -0.390 -2.891", "H -1.353 0.815 -1.996"], "intermediate 2": ["F 1.695 -2.506 2.082", "Si 0.620 -1.589 1.326", "F 0.427 -0.331 2.298", "F -0.759 -2.389 1.474", "N 1.117 -1.267 -0.219", "Si 0.278 -0.230 -1.418", "F -0.688 0.536 -2.554", "F 0.996 1.252 -0.950", "F 1.457 -0.525 -2.573", "F -0.997 -0.061 -0.271", "O -0.682 -1.860 -2.056", "O -1.884 1.944 1.280", "O 0.359 2.877 0.935", "H 2.034 -1.620 -0.491", "H -1.750 1.126 0.749", "H -0.951 -1.846 -2.991", "H -0.197 -2.690 -1.912", "H -0.640 2.510 1.179", "H -2.063 1.649 2.188", "H 0.938 2.757 1.711", "H 0.690 2.262 0.214"], "saddle 3": ["F 2.779 0.892 -2.247", "Si 1.240 1.161 -1.926", "F 0.436 0.446 -3.093", "F 1.073 2.730 -2.109", "N 0.864 0.509 -0.402", "Si -0.839 0.824 0.301", "F -1.330 1.560 -1.145", "F -1.471 -0.633 -0.232", "F -0.431 0.099 1.780", "F -0.455 2.322 0.946", "O 0.349 -2.508 1.934", "O 1.248 -2.003 -0.415", "O -2.606 1.148 1.024", "H 1.577 0.775 0.289", "H 0.926 -2.324 0.504", "H -0.397 -3.128 1.959", "H -0.048 -1.616 2.033", "H 2.205 -2.172 -0.466", "H 1.079 -0.867 -0.436", "H -3.343 0.704 0.570", "H -2.854 2.083 1.132"], "intermediate 3": ["F -0.580 -1.339 -3.328", "Si -1.139 -1.194 -1.859", "F -2.661 -0.770 -2.030", "F -1.171 -2.586 -1.117", "N -0.317 0.016 -0.930", "Si 1.648 -0.356 -0.566", "F 1.138 -1.122 0.824", "F 1.442 -1.743 -1.497", "F 1.962 0.588 -1.912", "F 3.254 -0.642 -0.266", "O -1.932 0.054 1.458", "O 1.673 1.199 0.421", "O 0.135 1.574 2.387", "H -0.389 0.933 -1.391", "H 1.057 1.344 1.248", "H -2.811 0.460 1.386", "H -2.083 -0.813 1.867", "H -0.828 0.118 -0.026", "H 1.766 2.035 -0.065", "H 0.499 1.218 3.213", "H -0.663 1.026 2.184"], "saddle 4": ["F -1.804 1.096 0.695", "Si -0.425 1.833 0.995", "F -0.638 3.331 0.486", "F -0.352 1.974 2.585", "N 0.937 1.011 0.506", "Si 0.732 -1.925 1.307", "F 1.994 -1.210 2.096", "F 0.771 -3.480 1.786", "F 1.718 -2.110 -0.028", "F -0.279 -1.378 2.531", "O -0.569 -1.756 0.211", "O -0.722 1.589 -1.910", "O -0.481 -0.950 -2.125", "H 1.153 0.858 -0.475", "H 0.376 -1.172 -2.530", "H -1.414 -1.496 0.610", "H -1.611 1.890 -2.164", "H 1.770 1.024 1.091", "H -0.558 0.075 -2.091", "H -0.488 -1.317 -1.120", "H -0.111 2.112 -2.455"], "the products' complex": ["F 3.219 0.475 0.508", "Si 2.121 1.242 -0.352", "F 2.881 2.508 -0.961", "F 1.817 0.319 -1.610", "N 0.759 1.818 0.448", "Si -0.270 -1.681 1.692", "F -0.402 -0.211 2.408", "F 0.900 -2.671 2.246", "F 0.820 -1.018 0.585", "F -1.361 -2.328 2.795", "O -1.259 -2.096 0.403", "O -1.502 1.518 -1.253", "O -1.365 -0.891 -1.839", "H 0.348 1.242 1.186", "H -0.545 -1.060 -2.337", "H -2.092 -2.536 0.633", "H -0.710 1.719 -0.687", "H 0.780 2.800 0.729", "H -1.411 0.156 -1.619", "H -1.299 -1.403 -0.947", "H -1.429 2.097 -2.028"], "saddle 5": ["F -1.807 -0.741 1.841", "Si -1.235 0.722 1.620", "F -0.478 1.104 2.952", "F -2.495 1.659 1.442", "N -0.193 0.660 0.246", "Si 0.363 2.214 -0.532", "F 0.746 1.358 -1.909", "F -0.675 3.156 -1.347", "F 1.900 2.706 -0.363", "F -0.049 2.985 0.919", "O -1.139 -1.363 -1.515", "O 1.040 -2.809 -0.573", "O 1.775 -0.779 0.915", "H 0.801 0.027 0.570", "H 0.742 -3.581 -0.066", "H -1.146 -1.172 -2.467", "H -0.571 -0.007 -0.471", "H 0.220 -2.407 -0.944", "H -2.030 -1.692 -1.315", "H 2.633 -0.427 0.623", "H 1.597 -1.612 0.372"], "intermediate 4": ["F -0.280 3.107 0.313", "Si 0.762 2.025 -0.171", "F 0.781 2.039 -1.752", "F 2.197 2.456 0.324", "N 0.325 0.458 0.413", "Si 0.952 -0.119 2.186", "F -0.142 -1.304 2.086", "F 2.406 -0.354 1.522", "F 0.541 1.365 2.701", "F 1.451 -0.582 3.685", "O -2.412 0.290 0.107", "O -1.875 -1.330 -2.024", "O 0.874 -1.551 -1.494", "H 0.609 -0.281 -0.277", "H -2.878 -0.219 0.788", "H -2.335 -0.318 -0.672", "H 1.153 -2.411 -1.142", "H -2.004 -0.899 -2.882", "H -0.901 -1.431 -1.932", "H 1.515 -1.342 -2.192", "H -0.737 0.399 0.412"], "saddle 6": ["F 2.469 -2.158 0.594", "Si 1.948 -1.015 -0.369", "F 2.870 0.247 -0.150", "F 2.142 -1.538 -1.846", "N 0.297 -0.644 -0.019", "Si -0.802 0.172 -1.437", "F 0.549 1.000 -1.826", "F -0.861 -1.241 -2.217", "F -1.961 0.266 -0.308", "F -1.696 1.021 -2.524", "O -0.712 2.878 0.055", "O 0.217 1.240 2.034", "O -0.970 -3.000 0.809", "H -0.209 -1.505 0.318", "H 0.277 0.021 0.808", "H -0.138 3.588 -0.273", "H -1.559 3.312 0.242", "H -0.070 1.968 1.432", "H 1.096 1.498 2.350", "H -1.905 -3.016 0.551", "H -0.982 -3.093 1.775"], "intermediate 5": ["F 1.347 2.996 1.752", "Si 0.241 1.886 2.035", "F -0.488 2.341 3.378", "F 1.079 0.586 2.454", "N -0.891 1.657 0.829", "Si -0.549 1.174 -0.800", "F -2.165 1.144 -1.223", "F -0.214 2.274 -1.953", "F 1.097 1.057 -0.399", "F 1.627 -1.937 -1.001", "O -2.366 -1.830 -2.208", "O 2.692 -1.394 1.075", "O -0.452 -0.476 -1.313", "H -1.868 1.824 1.074", "H 2.085 -1.714 -0.096", "H -3.099 -1.891 -1.572", "H -2.096 -2.748 -2.373", "H 2.737 -2.162 1.670", "H -1.261 -1.035 -1.673", "H 0.378 -1.030 -1.204", "H 2.165 -0.723 1.549"], "held point 1": ["F -1.773 3.828 -0.240", "Si -1.354 2.313 0.000", "F 0.033 2.328 0.760", "F -2.460 1.760 0.993", "N -1.258 1.542 -1.496", "Si -0.257 0.352 -2.145", "F -0.905 -1.095 -2.197", "F 1.097 0.232 -1.336", "F 0.097 0.698 -3.652", "F 2.759 -2.003 1.096", "O -0.718 -0.534 1.069", "O 1.713 -0.053 2.070", "O 0.281 -2.934 0.207", "H -1.957 1.890 -2.165", "H 0.768 -0.121 1.754", "H -1.468 -0.651 1.670", "H -0.481 -1.442 0.752", "H 2.356 -1.158 1.506", "H 2.062 0.771 1.696", "H 1.215 -2.730 0.419", "H 0.251 -2.992 -0.761"]}, "run_times": ["search by a learned potential (OrbMol-v2) plus a model of solvation, 3 runs (11 to 21 atoms): 125 to 1,188 s each on 16 vCPUs (AMD EPYC, Intel Xeon).", "convergence of saddles, with the descents to their ends, by B3LYP-D4 in C-PCM water, in PySCF, 12 runs (21 atoms): 312 to 1,590 s each on 8 vCPUs (AMD EPYC, Intel Xeon).", "relaxation of the lowest candidates by B3LYP-D4 in C-PCM water, in PySCF, 8 runs (21 atoms): 77 to 455 s each on 8 vCPUs (AMD EPYC, Intel Xeon).", "vibrations by B3LYP-D4 in C-PCM water, in PySCF, 14 runs (21 atoms): 465 to 861 s each on 16 vCPUs (AMD EPYC, Intel Xeon).", "def2-TZVPD single points in PySCF, in four functionals in SMD water, and in ωB97M-V also in C-PCM and a vacuum, 27 runs (2 to 21 atoms): 11 to 1,028 s each on 4 vCPUs (AMD EPYC, Intel Xeon).", "search by a learned potential (OrbMol-v2) plus a model of solvation, 4 runs (2 to 10 atoms): 11 to 235 s each on 4 vCPUs (AMD EPYC, Intel Xeon).", "relaxation of the lowest candidates by B3LYP-D4 in C-PCM water, in PySCF, 9 runs (2 to 11 atoms): 12 to 251 s each on 4 vCPUs (AMD EPYC, Intel Xeon).", "vibrations by B3LYP-D4 in C-PCM water, in PySCF, 6 runs (2 to 11 atoms): 7 to 211 s each on 4 vCPUs (AMD EPYC, Intel Xeon)."]}